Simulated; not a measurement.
{"formula": "CdCO3", "space_group": "R-3c", "property": "large polarons", "method": {"name": "r²SCAN, by Fröhlich's model and Feynman's solution of it, from the band masses, the Born charges and the vibrations at Γ", "program": "dft", "known_error": "In our tests on six simple semiconductors and halides, the electrons' coupling lay within 20% of the value that follows from measurements in five (listed by Devreese, arXiv:cond-mat/0004497) and was half of it in CuCl (whose measured phonon we took from memory), and holes, edges of d or f bands and compounds of Pb, Bi or Po weren't tested."}, "notes": ["Masses are in electron masses, at the polar phonons' energy from each band edge, and α is the Fröhlich coupling. The model leaves out short-range forces, which can trap a carrier whatever its α.", "Here k is in the reciprocal vectors of the cell that is given.", "The remaining notes are on the crystal's structure and ground state.", "The gap in r²SCAN is typically 20 to 30% too narrow, by our tests."], "caution": "Some of these results are doubtful; see the notes after them.", "values": {"electron_frohlich_coupling": 3.53, "electron_polaron_binding_meV": 152, "electron_polaron_mass_m_e": 1.4, "hole_frohlich_coupling": 6.3, "hole_polaron_binding_meV": null, "hole_polaron_mass_m_e": null, "mean_longitudinal_polar_phonon_meV": 43}, "structure": {"cell": {"a": 4.944, "c": 16.296}, "sites": [["Cd", "6b", 0, 0, 0], ["C", "6a", 0, 0, 0.25], ["O", "18e", 0.2601, 0, 0.25]], "relaxed_in": "r²SCAN", "starting_structure": "a measured one from the Crystallography Open Database"}, "ground_state": {"method": "r²SCAN", "program": "dft", "energy_above_hull_meV_per_atom": 0, "magnetic_order": "none"}, "notes_on_the_results": {"notes": ["ε∞ is 3.13 and ε₀ is 9.75, and 1/ε∞ − 1/ε₀, as a mean over directions, is 0.219. The longitudinal polar modes that screen most lie between 16 and 189 meV. One mean stands for them only roughly.", "Electrons, at Γ: the conductivity mass is 0.58, and α uses ⟨√m⟩² = 0.63. Summed over the polar modes, α is 3.53, and with a mean phonon of 41 meV the length √(ħ/2mω) is 12.1 Å. The polaron is bound by 152 meV, and its mass is 1.4. By direction and band, the masses run from about 0.44 to 1.6 or more, so one mass stands for them only roughly.", "Holes, at the zone-boundary point k = (0, 0.5, 1): the conductivity mass is 1.7, and α uses ⟨√m⟩² = 2.1. Summed over the polar modes, α is 6.30, and with a mean phonon of 42 meV the length √(ħ/2mω) is 6.6 Å. The polaron is bound by 297 meV, and its mass is 41. With the band's anisotropy, the coupling is taken to add to the polaron's mass as α = 7.65 would in a round band. By direction and band, the masses run from about 0.79 to 4.3 or more, so one mass stands for them only roughly. The polaron's binding and mass count as no value, since so strongly coupled a carrier may well trap itself and hop, which a large polaron's model doesn't describe."]}, "run_times": {"this_property": ["r²SCAN DFPT Γ-point phonons, permittivity and Born charges with their ground state (10 atoms, 108 k-points, further k-points of its own for the field's response): 13 s on 16 vCPUs (AMD EPYC).", "r²SCAN single point with band energies, 2 runs (10 atoms, 108 k-points): 7 s (bands at 56 k-points) and 9 s (bands at 98 k-points) on 4 vCPUs (AMD EPYC).", "Together these used 4.5 vCPU-minutes."]}}